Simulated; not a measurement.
{"material": "amorphous SiO₂/largely crystalline HfO₂ with an oxide layer of 75% Pm and 25% W", "family": "dipole layers between amorphous silica and largely crystalline hafnia", "design": {"dopant": "W", "codopant": "Pm", "share": 75}, "added_cations_1e14_per_cm2": {"Pm": 5.44, "W": 1.81}, "method": "Learned potentials made this structure. NEP89 quenched the two films, and PET-MAD relaxed them, and then, with every mass set to 25 u, melted the middle of the stack at 5000 K, held it at 3200 K for 4.5 ps, cooled it to 1400 K in 9 ps and then to 100 K, and relaxed it. r²SCAN in our DFT code at 500 eV (PAW, Γ point, dipole correction) then relaxed it for up to 12 steps, towards 0.12 eV/Å. Atoms tagged 0 stayed where the potentials put them, and those tagged 2 moved as one body. The undoped stacks' and crystalline oxides' values were calculated beforehand in our DFT code, with the same PAW files. A threshold shift is the vacuum step of a blank, which is the same stack with a layer of HfO₂, less this stack's. The learned potential is poor for open 4f shells, so it melted La in place of Pm, and only the DFT relaxation tells the two apart. There Pm is trivalent, with its 4f electrons held in the core, so their levels are left out of the gap.", "check_against_measurements": "This method missed its check: for six elements, differences between mean shifts were 0.32 V off, where 0.25 was allowed and predicting no change gives 0.44. That supports a large change's direction, and not its size. The other quantities are unchecked. No measured shift was compared for Pm. No measured shift was compared for W.", "limits": "There is no silicon channel, gate metal or fixed charge, and the layer was put at the interface by hand. The potentials have no explicit long-range electrostatics. PET-MAD's energies favour large dipoles more than r²SCAN's do, so it probably exaggerates differences between layers. The slab's free faces can set its gap. The melt's height is fixed by an assumed volume for each oxide, which the added thickness mostly repeats.", "note": "This is one small glass. Its step scatters from glass to glass by 0.6 to 1.2 V, depending on the layer, so only the mean of many is a prediction. A state's shares are as our DFT code divides it among the atoms, and another division would give other shares.", "caution": "Some of these results are doubtful; see the notes after them.", "zero_of_the_shifts": "The blank only adds HfO₂ to HfO₂, which should shift nothing, yet its vacuum step lies 0.26 ± 0.05 V from that of the stack with no layer, for an unknown cause. So the zero of these shifts is unsure by about that much, and those from the blank were mostly more negative than the measured ones.", "threshold_shift_of_all_cells_V": {"mean": -0.418, "standard_error": 0.075, "cells": 128, "mean_from_the_stack_with_no_layer": -0.153}, "r2SCAN": {"vacuum_step_hafnia_less_silica_eV": -0.265, "slab_gap_eV": 3.38, "highest_filled_state_shares": {"O": 0.96, "Si": 0.0, "Hf": 0.04, "W": 0.0, "Pm": 0.0}, "lowest_empty_state_shares": {"O": 0.42, "Si": 0.0, "Hf": 0.01, "W": 0.49, "Pm": 0.08}, "threshold_shift_V": -1.26, "largest_force_left_eV_per_angstrom": 0.232, "dopants": {"Pm": {"effective_coordination_number": 5.46, "oxygen_bond_angstrom": 2.355, "share_of_its_oxygens_on_Si": 0.28, "share_of_its_oxygens_on_Hf": 0.44}, "W": {"effective_coordination_number": 4.36, "oxygen_bond_angstrom": 1.822, "share_of_its_oxygens_on_Si": 0.11, "share_of_its_oxygens_on_Hf": 0.11}}, "Si_O_Si_bridges": 45, "oxygens_on_one_Si": 6, "O_O_bonds": 0}, "structure_from_the_learned_potentials": {"cell_angstrom": [10.5, 10.5, 30.0], "elements": "O Si Si O O O Si O O O O Si O Si Si O Si Si O O O Si Si O O O O O O O O O Si O O O Si Si O O O Si O O O O Si O Si O Si O O O O Si O O Si Si O O Si Si O O Si O Si O O O Hf O O Hf O O Hf O O O Hf Hf Hf O O Hf O O Hf O O Hf O O O Hf O O O O O O Hf Hf O O O O O O O O O O O Hf Hf O O O O O O Hf Hf O O Hf O O Hf Hf Hf O O O O Hf O Hf Hf Hf O W Pm O O O O Pm O Pm O O Pm O Pm O O W Pm O O O O", "tags": "11011110011110101111101110110111100101000000001100000110011111001001000012212211222112212211122211111112211121121222122111212212221122222111122111111111111111111111111", "positions_angstrom": [[1.324, 2.404, 9.732], [1.645, 8.007, 9.481], [0.545, 3.571, 8.937], [1.473, 3.318, 12.208], [0.02, 4.646, 10.07], [8.39, 2.709, 11.989], [4.866, 1.804, 11.754], [4.433, 6.752, 5.35], [5.133, 9.379, 5.846], [7.343, 9.676, 9.716], [4.854, 5.485, 9.583], [10.001, 6.104, 10.55], [7.852, 0.007, 12.763], [8.955, 9.348, 6.987], [4.49, 9.992, 13.643], [5.259, 4.156, 5.406], [8.351, 6.236, 13.11], [7.541, 9.216, 13.727], [9.716, 6.017, 12.153], [5.401, 0.725, 10.675], [5.859, 3.001, 12.122], [8.358, 6.497, 8.24], [2.241, 9.618, 11.986], [3.626, 2.505, 11.017], [1.313, 9.145, 13.188], [4.256, 7.725, 7.788], [8.628, 6.466, 9.818], [7.336, 5.125, 12.47], [6.817, 6.023, 8.164], [4.629, 1.052, 13.17], [7.765, 7.742, 13.03], [5.949, 9.388, 14.108], [6.269, 0.397, 9.379], [9.848, 2.943, 7.963], [9.446, 10.3, 8.201], [3.806, 9.247, 12.386], [4.066, 5.213, 5.784], [2.05, 2.233, 11.194], [5.896, 3.523, 7.816], [5.955, 1.586, 5.891], [10.474, 4.151, 5.674], [6.244, 3.152, 6.271], [1.408, 8.662, 8.024], [2.59, 8.597, 5.783], [10.284, 9.016, 6.061], [8.441, 7.936, 7.561], [7.155, 3.764, 11.616], [9.466, 0.586, 10.806], [6.064, 0.06, 6.505], [7.864, 3.404, 6.084], [1.165, 8.214, 6.491], [2.559, 4.74, 5.337], [1.379, 4.453, 7.84], [7.521, 1.47, 9.172], [1.444, 2.914, 15.166], [1.242, 4.994, 6.288], [0.971, 6.608, 6.32], [2.572, 6.682, 9.427], [8.924, 1.121, 12.254], [8.595, 0.253, 9.481], [1.97, 0.753, 11.888], [7.067, 4.113, 10.056], [9.262, 3.897, 6.748], [3.867, 6.323, 8.577], [2.171, 9.154, 10.446], [5.434, 0.229, 8.004], [4.122, 8.143, 6.189], [0.359, 7.406, 10.231], [6.134, 4.733, 8.878], [9.126, 5.378, 7.39], [7.634, 10.082, 6.348], [3.843, 5.244, 7.383], [3.637, 2.242, 19.119], [5.525, 7.678, 22.847], [5.524, 10.401, 22.653], [0.298, 2.395, 19.456], [9.024, 7.678, 22.845], [7.276, 5.192, 24.608], [0.398, 7.526, 19.186], [3.806, 1.588, 17.227], [9.027, 10.401, 22.654], [0.274, 2.751, 24.658], [9.024, 3.899, 24.235], [9.077, 4.979, 20.549], [7.267, 2.49, 18.886], [3.773, 5.192, 24.608], [9.022, 2.427, 22.845], [3.716, 7.625, 19.224], [3.774, 8.0, 24.66], [7.274, 2.75, 24.663], [8.997, 10.312, 20.517], [1.841, 1.024, 19.07], [0.158, 9.061, 20.594], [9.026, 9.148, 24.237], [0.275, 8.0, 24.66], [0.275, 10.443, 24.61], [2.098, 6.311, 19.128], [2.068, 4.894, 20.561], [5.371, 6.206, 19.047], [9.339, 9.146, 18.285], [7.189, 6.277, 20.949], [7.453, 9.013, 20.45], [0.242, 1.07, 21.041], [0.273, 5.193, 24.608], [2.025, 3.898, 24.235], [7.088, 7.4, 19.186], [3.802, 6.287, 21.015], [0.325, 6.822, 17.218], [7.274, 10.441, 24.61], [3.812, 1.032, 20.857], [3.737, 3.728, 20.808], [9.026, 5.152, 22.651], [1.971, 3.519, 18.973], [2.025, 10.401, 22.653], [5.525, 5.152, 22.652], [5.525, 2.427, 22.848], [7.305, 3.796, 20.422], [5.525, 3.899, 24.235], [7.274, 6.563, 23.134], [3.846, 7.842, 17.131], [9.414, 3.846, 18.808], [0.292, 6.306, 20.948], [2.025, 2.426, 22.845], [7.268, 1.006, 21.049], [3.774, 2.751, 24.661], [3.774, 1.312, 23.136], [5.413, 4.832, 20.577], [7.275, 8.0, 24.662], [2.023, 5.152, 22.652], [2.025, 9.148, 24.236], [0.279, 3.767, 20.931], [3.78, 9.05, 20.688], [0.274, 6.562, 23.134], [5.525, 9.148, 24.237], [0.273, 1.312, 23.135], [2.024, 7.678, 22.844], [3.774, 10.442, 24.611], [7.306, 3.53, 17.175], [9.862, 1.105, 16.425], [1.99, 10.135, 20.494], [5.727, 1.04, 18.97], [7.274, 1.312, 23.136], [3.774, 6.563, 23.134], [5.612, 10.221, 20.523], [1.864, 5.528, 14.315], [2.709, 4.235, 15.217], [5.52, 4.971, 16.952], [4.378, 3.974, 14.737], [5.54, 8.82, 18.904], [2.944, 5.006, 16.773], [9.002, 6.512, 19.16], [1.256, 0.479, 14.769], [3.535, 9.934, 14.94], [4.995, 10.197, 16.957], [5.269, 3.592, 18.831], [7.399, 0.001, 16.889], [9.071, 5.359, 16.968], [8.522, 9.218, 14.998], [1.979, 7.6, 15.906], [0.367, 9.305, 16.005], [7.193, 6.632, 17.251], [9.13, 10.016, 16.667], [10.334, 3.824, 13.488], [10.02, 1.42, 13.372], [8.993, 1.287, 19.081], [8.874, 5.641, 14.504], [2.007, 8.808, 18.867]]}, "structure_after_r2SCAN": {"cell_angstrom": [10.5, 10.5, 30.0], "elements": "O Si Si O O O Si O O O O Si O Si Si O Si Si O O O Si Si O O O O O O O O O Si O O O Si Si O O O Si O O O O Si O Si O Si O O O O Si O O Si Si O O Si Si O O Si O Si O O O Hf O O Hf O O Hf O O O Hf Hf Hf O O Hf O O Hf O O Hf O O O Hf O O O O O O Hf Hf O O O O O O O O O O O Hf Hf O O O O O O Hf Hf O O Hf O O Hf Hf Hf O O O O Hf O Hf Hf Hf O W Pm O O O O Pm O Pm O O Pm O Pm O O W Pm O O O O", "tags": "11011110011110101111101110110111100101000000001100000110011111001001000012212211222112212211122211111112211121121222122111212212221122222111122111111111111111111111111", "positions_angstrom": [[1.29, 2.42, 9.768], [1.633, 8.051, 9.507], [0.545, 3.571, 8.937], [1.442, 3.449, 12.237], [-0.024, 4.634, 10.051], [8.335, 2.798, 12.014], [4.85, 1.959, 11.696], [4.433, 6.752, 5.35], [5.133, 9.379, 5.846], [7.348, 9.772, 9.757], [4.85, 5.472, 9.575], [9.981, 6.097, 10.515], [7.801, 0.092, 12.707], [8.955, 9.348, 6.987], [4.444, 10.12, 13.504], [5.259, 4.156, 5.406], [8.332, 6.324, 13.036], [7.47, 9.327, 13.692], [9.7, 6.053, 12.114], [5.437, 0.944, 10.59], [5.777, 3.2, 12.089], [8.358, 6.497, 8.24], [2.109, 9.71, 12.075], [3.555, 2.584, 11.008], [1.274, 9.187, 13.322], [4.256, 7.725, 7.788], [8.591, 6.463, 9.82], [7.283, 5.273, 12.364], [6.817, 6.023, 8.164], [4.714, 1.161, 13.081], [7.788, 7.844, 13.038], [5.856, 9.432, 14.005], [6.298, 0.486, 9.346], [9.848, 2.943, 7.963], [9.446, 10.3, 8.201], [3.723, 9.376, 12.282], [4.066, 5.213, 5.784], [1.988, 2.314, 11.259], [5.896, 3.523, 7.816], [5.955, 1.586, 5.891], [10.474, 4.151, 5.674], [6.244, 3.152, 6.271], [1.408, 8.662, 8.024], [2.59, 8.597, 5.783], [10.284, 9.016, 6.061], [8.441, 7.936, 7.561], [7.123, 3.862, 11.596], [9.454, 0.71, 10.807], [6.064, 0.06, 6.505], [7.864, 3.404, 6.084], [1.165, 8.214, 6.491], [2.559, 4.74, 5.337], [1.379, 4.453, 7.84], [7.561, 1.517, 9.046], [1.165, 3.308, 15.093], [1.242, 4.994, 6.288], [0.971, 6.608, 6.32], [2.628, 6.767, 9.473], [8.916, 1.197, 12.286], [8.616, 0.321, 9.475], [1.885, 0.847, 11.958], [7.097, 4.105, 10.015], [9.262, 3.897, 6.748], [3.867, 6.323, 8.577], [1.956, 9.216, 10.53], [5.434, 0.229, 8.004], [4.122, 8.143, 6.189], [0.33, 7.364, 10.117], [6.134, 4.733, 8.878], [9.126, 5.378, 7.39], [7.634, 10.082, 6.348], [3.843, 5.244, 7.383], [3.108, 2.262, 18.749], [4.997, 7.7, 22.478], [4.996, 10.423, 22.284], [-0.223, 2.463, 19.008], [8.496, 7.699, 22.476], [6.748, 5.214, 24.239], [-0.096, 7.605, 18.856], [3.113, 1.438, 16.796], [8.499, 10.423, 22.285], [-0.254, 2.773, 24.289], [8.496, 3.921, 23.866], [8.587, 5.028, 20.17], [6.701, 2.564, 18.413], [3.246, 5.214, 24.239], [8.495, 2.449, 22.476], [3.184, 7.723, 18.816], [3.246, 8.022, 24.291], [6.746, 2.772, 24.294], [8.491, 10.387, 20.178], [1.334, 1.085, 18.728], [-0.361, 9.093, 20.31], [8.498, 9.17, 23.868], [-0.253, 8.022, 24.291], [-0.253, 10.464, 24.242], [1.576, 6.388, 18.784], [1.55, 4.93, 20.181], [4.84, 6.271, 18.652], [8.93, 9.431, 18.054], [6.649, 6.303, 20.586], [6.961, 9.06, 20.083], [-0.274, 1.121, 20.646], [-0.254, 5.214, 24.239], [1.497, 3.92, 23.866], [6.566, 7.446, 18.872], [3.293, 6.303, 20.636], [-0.179, 7.062, 16.844], [6.746, 10.463, 24.242], [3.3, 1.08, 20.488], [3.228, 3.737, 20.395], [8.498, 5.174, 22.282], [1.489, 3.581, 18.553], [1.497, 10.422, 22.284], [4.997, 5.174, 22.283], [4.997, 2.449, 22.479], [6.786, 3.859, 19.946], [4.997, 3.92, 23.866], [6.746, 6.585, 22.766], [3.306, 8.192, 16.776], [9.009, 4.031, 18.395], [-0.224, 6.325, 20.586], [1.497, 2.448, 22.476], [6.708, 1.035, 20.688], [3.247, 2.773, 24.292], [3.246, 1.334, 22.767], [4.877, 4.876, 20.186], [6.747, 8.022, 24.293], [1.496, 5.174, 22.283], [1.497, 9.17, 23.867], [-0.232, 3.786, 20.536], [3.275, 9.096, 20.313], [-0.254, 6.584, 22.765], [4.998, 9.17, 23.868], [-0.255, 1.334, 22.766], [1.496, 7.7, 22.475], [3.246, 10.464, 24.242], [6.872, 3.702, 16.791], [9.764, 1.563, 16.556], [1.451, 10.187, 20.16], [5.146, 1.101, 18.563], [6.746, 1.334, 22.768], [3.246, 6.585, 22.765], [5.094, 10.28, 20.17], [1.556, 5.913, 13.993], [2.401, 4.658, 14.929], [5.14, 5.11, 16.624], [4.077, 4.301, 14.49], [5.063, 8.889, 18.553], [2.666, 5.43, 16.474], [8.489, 6.642, 18.828], [1.446, 0.942, 15.234], [3.444, 10.177, 14.754], [4.732, 10.21, 16.687], [4.721, 3.64, 18.356], [7.126, 0.47, 16.575], [8.614, 5.556, 16.72], [8.374, 9.425, 15.005], [1.426, 7.94, 15.514], [0.159, 9.789, 15.966], [6.705, 6.759, 16.895], [8.897, 10.478, 16.559], [10.149, 3.842, 13.362], [9.975, 1.532, 13.428], [8.419, 1.434, 18.792], [8.815, 5.632, 14.4], [1.467, 8.889, 18.561]]}, "notes_on_the_results": {"known_limit": "Where our DFT code holds a lanthanide's 4f shell in the core, it uses pslibrary's PAW files with an added f projector. That projector was set by agreement with VASP, so a repeat in VASP isn't wholly independent. "}, "run_times": ["melt and quench of 2 cells with the learned potential PET-MAD, 64 runs (167 atoms): 3,200 to 5,192 s each on 4 vCPUs (AMD EPYC, Intel Xeon).", "r²SCAN relaxation in our DFT code, 128 runs (167 atoms): 168 to 844 s each on 16 vCPUs (AMD EPYC, Intel Xeon).", "HSE06 single point in our DFT code, 4 runs (167 atoms): 476 to 1,114 s each on 16 vCPUs (AMD EPYC, Intel Xeon)."]}